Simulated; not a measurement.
{"formula": "PrLuSe3", "space_group": "Cmcm", "property": "the gap in a hybrid made for molecules, with unscreened exchange at long range", "method": {"name": "a long-range corrected hybrid, starting from the crystal as relaxed in r²SCAN+rVV10", "program": "dft", "settings": {"hybrid": "LC-wPBE"}, "run_in": "LC-ωPBE", "as_run": ["The DFT code calculated the crystal as relaxed in r²SCAN+rVV10, with no atom moved, in LC-ωPBE, which has no exact exchange at short range and 100% at long range, on PBE."], "in_general": "CAM-B3LYP (Yanai et al., 2004) and LC-ωPBE (Vydrov and Scuseria, 2006) lack a crystal's screening. Spin–orbit coupling and zero-point motion are left out. Allowing for those, in our tests CAM-B3LYP's gaps were 1 to 3 eV too wide in semiconductors and main-group oxides, and LC-ωPBE's 4 to 5, reaching 5 and 7 with partly filled d shells. CAM-B3LYP was within about 1 eV in alkali halides and alkaline-earth fluorides. The DFT code gives the levels and the moments. Our own scripts find the band edges, taking levels between the k-mesh's points from a like hybrid of shorter range.", "caveats": ["The 4f electrons of Pr are held in the core, so these bands lack their levels, some of which may really lie inside a gap.", "Our PAW files hold the 4f electrons of Pr in the core, as those of a trivalent ion, so its 4f moments and levels are left out unless a method treats that shell by name."]}, "notes": ["The DFT code calculated the crystal as relaxed in r²SCAN+rVV10, with no atom moved, in LC-ωPBE, which has no exact exchange at short range and 100% at long range, on PBE.", "The 4f electrons of Pr are held in the core, so these bands lack their levels, some of which may really lie inside a gap."], "structure": {"cell": {"a": 4.02, "b": 13.026, "c": 9.926}, "sites": [["Pr", "4c", 0, 0.2522, 0.25], ["Lu", "4a", 0, 0, 0], ["Se", "4c", 0, 0.9163, 0.25], ["Se", "8f", 0, 0.3573, 0.5613]], "relaxed_in": "r²SCAN+rVV10", "starting_structure": "a measured one from the Crystallography Open Database"}, "values": {"band_gap_by_LC-ωPBE_in_eV": 5.45}, "notes_on_the_results": {"notes": ["Band gap (LC-ωPBE): 5.45 eV, indirect, from Γ to the zone-boundary point k = (0, 1, 0). The least direct gap is 6.01 eV, at the zone-boundary point k = (0, 1, 0). r²SCAN+rVV10's own gap is 0.69 eV, and its least direct gap is 1.16 eV. Here k is in the reciprocal axes of the conventional cell."]}, "run_times": {"this_calculation": ["LC-ωPBE single point (10 atoms, 81 k-points): 2.1 min on 16 vCPUs (AMD EPYC).", "The DFT code, double-range-separated hybrid single point with band energies (10 atoms, 81 k-points, bands at 3 k-points): 2.1 min on 16 vCPUs (AMD EPYC).", "Together these used 68 vCPU-minutes."]}}